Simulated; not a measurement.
{"formula": "Y3PdAu2", "space_group": "P4/mmm", "property": "relaxed structure and formation energy", "method": {"name": "r²SCAN", "program": "our DFT code", "known_error": "On alloys and other crystals with few anions or none in our tests, it missed measured formation enthalpies by 0.05 eV per atom and volumes by 1.5% on average. Its competing phases and elements may have used any of our builds. Put on one zero, their energies agreed within 0.13 meV per atom in nine of ten, but about one magnetic run in fifty ended in another state."}, "notes": ["A learned potential took the relaxation's first steps, and DFT finished it. No distortion of lower symmetry was looked for, except any that an order of spins or orbitals brings, so the crystal may be unstable against one.", "The values with spin–orbit coupling rest on a further run, with no atom moved. All the others leave it out. In our tests on six compounds, our DFT code and VASP differed by 0.01 eV per atom on average in the coupling's effect on the formation energy.", "The hull is built from a list of measured and predicted phases of these elements, in the same method. Most of those were relaxed by a learned potential and then loosely by DFT, which in a few left the potential's cell as it was.", "In our tests the cohesive energies of 22 transition metals missed by 0.4 eV per atom on average, and a compound carries its elements' errors in proportion.", "The states at the Fermi level are averaged over about 0.1 eV.", "A label such as Y1 counts that element's sites, in the structure's order.", "The formation energy is relative to hcp Y (ferromagnetic in r²SCAN, unlike the real metal; the moments lower that metal by about 40 meV per Y atom), fcc Pd (ferromagnetic in r²SCAN, unlike the real metal; the moments lower that metal by about 10 meV per Pd atom) and fcc Au.", "Our list of phases has no other structure of this formula, so none was compared."], "structure": {"cell": {"a": 3.555, "c": 10.686}, "sites": [["Y", "1a", 0, 0, 0], ["Y", "2g", 0, 0, 0.3382], ["Pd", "1d", 0.5, 0.5, 0.5], ["Au", "2h", 0.5, 0.5, 0.1699]], "relaxed_in": "r²SCAN", "before_relaxation": {"source": "a calculated one from the Alexandria database", "space_group": "P4/mmm", "cell": {"a": 3.572, "c": 10.788}, "sites": [["Y", "1a", 0, 0, 0], ["Y", "2g", 0, 0, 0.3383], ["Pd", "1d", 0.5, 0.5, 0.5], ["Au", "2h", 0.5, 0.5, 0.1689]]}}, "values": {"formation_energy_eV_per_atom": -0.903, "energy_above_hull_meV_per_atom": 45, "cohesive_energy_eV_per_atom": 4.79, "band_gap_eV": 0.0, "states_at_fermi_level_per_eV_per_atom": 0.65, "unenhanced_sommerfeld_coefficient_mJ_per_K2_per_mol_of_atoms": 1.54, "density_g_per_cm3": 9.43, "volume_Å3_per_atom": 22.51, "magnetic_order": "none", "formation_energy_with_spin_orbit_eV_per_atom": -0.92, "band_gap_with_spin_orbit_eV": 0.0, "states_at_fermi_level_with_spin_orbit_per_eV_per_atom": 0.65, "dimensions_of_bonding": 3, "is_polar": false, "nearest_neighbours_Å": {"Y–Pd": 3.05, "Y–Au": 3.09}, "neighbours": {"Y1": "8 Au at 3.10 Å and 6 Y (4 at 3.56 and 2 at 3.61 Å)", "Y2": "4 Pd at 3.05 Å, 4 Au at 3.09 Å and 6 Y (1 at 3.46, 4 at 3.56 and 1 at 3.61 Å)", "Pd": "8 Y at 3.05 Å, 2 Au at 3.53 Å and 4 Pd at 3.56 Å", "Au": "8 Y (4 at 3.09 and 4 at 3.10 Å), 1 Pd at 3.53 Å and 5 Au (4 at 3.56 and 1 at 3.63 Å)"}, "lowest_mixture_of_other_formulas": [{"formula": "Y4PdAu3", "space_group": "Pmm2", "share_of_atoms": 0.667, "formation_energy_eV_per_atom": -0.951, "structure_is_from": "Alexandria"}, {"formula": "Y2PdAu", "space_group": "P2_1/m", "share_of_atoms": 0.333, "formation_energy_eV_per_atom": -0.942, "structure_is_from": "Alexandria"}], "energy_above_that_mixture_meV_per_atom": 45}, "notes_on_the_results": {"notes": ["No lower state came from starting with parallel or opposed spins."]}, "run_times": {"relaxation_and_ground_state": ["The learned potential PET-MAD, first guess at the structure, which DFT may not use (6 atoms): 12 s on 4 vCPUs (AMD EPYC).", "Our DFT code, r²SCAN single point, 17 runs: from 9 s (6 atoms, 256 k-points, light settings) to 35 s (12 atoms, 128 k-points, spin-polarised, light settings) on 4 vCPUs (AMD EPYC), summing to 4.8 min.", "Our DFT code, r²SCAN relaxation (6 atoms, 288 k-points, 5 steps): 15 s on 4 vCPUs (AMD EPYC).", "Our DFT code, r²SCAN relaxation (6 atoms, 726 k-points, 4 steps): 8 s on 16 vCPUs (AMD EPYC).", "Our DFT code, r²SCAN single point with band energies (6 atoms, 324 k-points, bands at 175 k-points): 14 s on 4 vCPUs (AMD EPYC).", "Our DFT code, r²SCAN single point with density of states (6 atoms, 128 k-points, 1,024-point k-mesh for the density of states): 15 s on 4 vCPUs (AMD EPYC).", "Our DFT code, r²SCAN+SOC single point with density of states (6 atoms, 128 k-points, 1,024-point k-mesh for the density of states): 13 s on 16 vCPUs (AMD EPYC).", "Together these used 29 vCPU-minutes."]}}